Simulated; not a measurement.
{"formula": "Sr2CoRhO5", "space_group": "Cmc2_1", "property": "electric field gradients and quadrupole couplings", "method": {"name": "r²SCAN+U (U = 2.3 eV on Co)", "program": "dft", "known_error": "In our tests on 74 crystals, none a known magnet or with a U, 83 quadrupole couplings lay typically 10% from the measured ones, but small ones can be far off, and in four salts with nearly degenerate d orbitals Fe's Mössbauer splittings were mostly 1.6 to 3 times too large."}, "notes": ["The gradients are for atoms at rest. Vzz is the tensor's principal value of largest size. A coupling is the size of eQVzz/h, for the isotope's tabulated quadrupole moment Q (Stone, IAEA, INDC(NDS)-0833, 2021). A site's number counts its element's sites in the structure's order.", "The gradients are those of the magnetic state, whose order, uneven filling of the orbitals or slight distortion can give a site a gradient or an asymmetry that the structure's symmetry forbids. Where it makes a site's atoms differ, the largest is given. An NQR line leaves out the hyperfine field of that order, which would split it.", "The remaining notes are on the crystal's structure and ground state.", "In our tests on oxides, the gap in r²SCAN with a U missed measured ones by 0.5 eV on average, and was about as often too wide as too narrow.", "r²SCAN+U can choose the wrong magnetic order, or give one to a crystal that really has none."], "caution": "Some of these results are doubtful; see the notes after them.", "structure": {"cell": {"a": 3.314, "b": 13.695, "c": 10.189}, "sites": [["Sr", "4a", 0, 0.1104, 0], ["Sr", "4a", 0, 0.1426, 0.3706], ["Co", "4a", 0, 0.4617, 0.2268], ["Rh", "4a", 0, 0.2086, 0.6589], ["O", "4a", 0, 0.0587, 0.6384], ["O", "4a", 0, 0.2847, 0.0341], ["O", "4a", 0, 0.3158, 0.2834], ["O", "4a", 0, 0.3626, 0.6783], ["O", "4a", 0, 0.5027, 0.3919]], "relaxed_in": "r²SCAN+U (U = 2.3 eV on Co)", "starting_structure": "a calculated one from the Alexandria database"}, "values": {"sites": {"Sr1": {"Vzz_1e21_V_per_m2": -10.6, "asymmetry": 0.13, "isotope": "87Sr", "quadrupole_coupling_size_MHz": 77.9, "highest_NQR_line_MHz": 13.0}, "Sr2": {"Vzz_1e21_V_per_m2": -1.4, "asymmetry": 0.04, "isotope": "87Sr", "quadrupole_coupling_size_MHz": 10.3, "highest_NQR_line_MHz": 1.72}, "Co": {"Vzz_1e21_V_per_m2": -10.7, "asymmetry": 0.69, "Vzz_axis": "along a", "isotope": "59Co", "quadrupole_coupling_size_MHz": 109, "highest_NQR_line_MHz": 22.2}, "Rh": {"Vzz_1e21_V_per_m2": -5.05, "asymmetry": 0.37}, "O1": {"Vzz_1e21_V_per_m2": -3.92, "asymmetry": 0.39, "isotope": "17O", "quadrupole_coupling_size_MHz": 2.43, "highest_NQR_line_MHz": 0.707}, "O2": {"Vzz_1e21_V_per_m2": -11.5, "asymmetry": 0.63, "isotope": "17O", "quadrupole_coupling_size_MHz": 7.11, "highest_NQR_line_MHz": 2.0}, "O3": {"Vzz_1e21_V_per_m2": 4.58, "asymmetry": 0.83, "isotope": "17O", "quadrupole_coupling_size_MHz": 2.83, "highest_NQR_line_MHz": 0.77}, "O4": {"Vzz_1e21_V_per_m2": 12.0, "asymmetry": 0.14, "isotope": "17O", "quadrupole_coupling_size_MHz": 7.46, "highest_NQR_line_MHz": 2.23}, "O5": {"Vzz_1e21_V_per_m2": 4.07, "asymmetry": 0.47, "isotope": "17O", "quadrupole_coupling_size_MHz": 2.52, "highest_NQR_line_MHz": 0.726}}}, "ground_state": {"method": "r²SCAN+U", "program": "dft", "energy_above_hull_meV_per_atom": 59, "magnetic_order": "antiferromagnetic"}, "notes_on_the_results": {"notes": ["By Löwdin's projections, Co's d orbitals hold 7.02 electrons, and dxy + dx²−y² − (dxz + dyz)/2 − dz² is −0.30, with z along the axis of Vzz. These counts move charge from anions to cations, so they compare only between sites with like neighbours, and to about 0.03 electron. A positive imbalance makes Vzz more positive, but uneven p orbitals, which aren't counted, often outweigh it.", "Where the asymmetry is near 1, Vzz's sign and axis say little.", "The remaining notes are on the crystal's structure and ground state.", "The electrons with a U may settle in several states, and this is the lowest that a search found in this cell."]}, "run_times": {"this_property": ["r²SCAN+U single point with electric field gradients (36 atoms, 90 k-points, spin-polarised): 81 s on 16 vCPUs (AMD EPYC).", "r²SCAN+U single point (36 atoms, 90 k-points, spin-polarised): 1.8 min on 16 vCPUs (AMD EPYC).", "Together these used 51 vCPU-minutes."]}}